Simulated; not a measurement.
{"formula": "La2Pd21Si6", "space_group": "Fm-3m", "property": "orbital make-up of the electronic states", "method": {"name": "r²SCAN, with Löwdin's projections of the states", "program": "our DFT code", "known_error": "In our tests on 61 crystals, our DFT code and VASP agreed within 0.05 eV on a centre and 1 point on a share nine times in ten, but another choice of orbitals often changes a share by 10 to 60% of itself, and typically moves a centre by 0.1 eV, or by 0.3 for an early metal's d and 0.7 for a metal's p."}, "notes": ["Our DFT code projects the states on free atoms' orbitals, made orthogonal by Löwdin's method, and our own script averages over energy, so counts and shares are approximate.", "A shell's centre is the mean energy of the middle 80% of its filled states, over all its element's atoms, and its marks are the means around their 10% and 90% points. Its count includes its share of the bonds, so a formally empty shell has one too.", "Energies are from the Fermi level, and states are counted down to −12 eV, or −17 for La 5d and Si 3p. A shell may have gaps between its marks, so its centre is a mean and needn't be a level. Weight in a distant band can pull a mark far out, and the centre too.", "Densities of states are of both spins, and are converged to about 5%, except beside narrow peaks and in dips. Those at the Fermi level are averaged over about 0.1 eV, so beside a steep edge they take in its tail.", "The rest of the states lies in shells that aren't named, such as most elements' outer s, or in no orbital, as between the atoms. Most metals' empty p shells aren't projected on, so their neighbours' counts and shares take in part of that weight.", "The d shell of La is wide enough to take in part of the neighbours' states, so its weight in the filled states and at the Fermi level can be too high.", "The f shell of La is empty in the free atom, so its count is mixed in from other states, and its weight in the filled states and at the Fermi level depends much on the projection."], "values": {"filled_shells": {"La 5d": {"electrons_per_atom": 2.0, "centre_eV": -3.03, "lower_mark_eV": -5.1, "upper_mark_eV": -0.7}, "La 4f": {"electrons_per_atom": 0.2, "centre_eV": -2.6, "lower_mark_eV": -4.2, "upper_mark_eV": -0.6}, "Pd 4d": {"electrons_per_atom": 9.3, "centre_eV": -3.11, "lower_mark_eV": -5.1, "upper_mark_eV": -1.3}, "Si 3p": {"electrons_per_atom": 2.8, "centre_eV": -4.37, "lower_mark_eV": -6.2, "upper_mark_eV": -0.7}}, "states_at_the_fermi_level_per_eV_per_atom": 0.46, "mean_states_per_eV_per_atom_in_ranges_from_the_fermi_level": {"−1.5 to 0 eV": 0.8, "−0.3 to 0 eV": 0.35, "0 to 0.3 eV": 0.29, "0 to 1.5 eV": 0.24}, "shares_at_the_fermi_level_percent": {"Pd 4d": 45, "Si 3p": 25, "La 5d": 5, "La 4f": 1, "the rest": 23}, "states_at_the_fermi_level_per_eV_per_atom_of_its_element": {"La 5d": 0.36, "La 4f": 0.067, "Pd 4d": 0.28, "Si 3p": 0.56}}, "structure": {"cell": {"a": 12.23}, "sites": [["La", "8c", 0.25, 0.25, 0.25], ["Pd", "4a", 0, 0, 0], ["Pd", "32f", 0.3858, 0.3858, 0.3858], ["Pd", "48h", 0, 0.1724, 0.1724], ["Si", "24e", 0.2632, 0, 0]], "relaxed_in": "r²SCAN", "starting_structure": "a calculated one from the Alexandria database"}, "ground_state": {"method": "r²SCAN", "program": "our DFT code", "energy_above_hull_meV_per_atom": 0, "magnetic_order": "none"}, "notes_on_the_results": {"notes": ["Within 1.5 eV of the Fermi level the density of states, per eV and atom and averaged over about 0.1 eV, is highest (1.57) at −1.35 eV. Within 1.5 eV of the Fermi level it is lowest (0.12) at +1.15 eV."]}, "run_times": {"this_property": ["Our DFT code, r²SCAN single point with density of states (29 atoms, 5×5×5 k-mesh, 10×10×10 k-mesh for the density of states): 68 s on 16 vCPUs (Intel Xeon)."]}}